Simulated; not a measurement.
{"material": "amorphous SiO₂/largely crystalline HfO₂ with an oxide layer of 75% Ga and 25% Ge", "family": "dipole layers between amorphous silica and largely crystalline hafnia", "design": {"dopant": "Ge", "codopant": "Ga", "share": 75}, "added_cations_1e14_per_cm2": {"Ga": 5.44, "Ge": 1.81}, "method": "Learned potentials made this structure. NEP89 quenched the two films, and PET-MAD relaxed them, and then, with every mass set to 25 u, melted the middle of the stack at 5000 K, held it at 3200 K for 4.5 ps, cooled it to 1400 K in 9 ps and then to 100 K, and relaxed it. r²SCAN at 500 eV (PAW, Γ point, dipole correction) then relaxed it for up to 12 steps, towards 0.12 eV/Å. Atoms tagged 0 stayed where the potentials put them, and those tagged 2 moved as one body. The undoped stacks' and crystalline oxides' values were calculated beforehand in the DFT code, with the same PAW files. A threshold shift is the vacuum step of a blank, which is the same stack with a layer of HfO₂, less this stack's.", "check_against_measurements": "This method missed its check: for six elements, differences between mean shifts were 0.32 V off, where 0.25 was allowed and predicting no change gives 0.44. That supports a large change's direction, and not its size. The other quantities are unchecked. No measured shift was compared for Ga. No measured shift was compared for Ge.", "limits": "There is no silicon channel, gate metal or fixed charge, and the layer was put at the interface by hand. The potentials have no explicit long-range electrostatics. PET-MAD's energies favour large dipoles more than r²SCAN's do, so it probably exaggerates differences between layers. The slab's free faces can set its gap. The melt's height is fixed by an assumed volume for each oxide, which the added thickness mostly repeats.", "note": "This is one small glass. Its step scatters from glass to glass by 0.6 to 1.2 V, depending on the layer, so only the mean of many is a prediction. A state's shares are as the DFT code divides it among the atoms, and another division would give other shares.", "zero_of_the_shifts": "The blank only adds HfO₂ to HfO₂, which should shift nothing, yet its vacuum step lies 0.26 ± 0.05 V from that of the stack with no layer, for an unknown cause. So the zero of these shifts is unsure by about that much, and those from the blank were mostly more negative than the measured ones.", "threshold_shift_of_all_cells_V": {"mean": 0.175, "standard_error": 0.072, "cells": 128, "mean_from_the_stack_with_no_layer": 0.44}, "r2SCAN": {"vacuum_step_hafnia_less_silica_eV": -1.884, "slab_gap_eV": 4.07, "highest_filled_state_shares": {"Si": 0.02, "O": 0.95, "Hf": 0.0, "Ga": 0.03, "Ge": 0.0}, "lowest_empty_state_shares": {"Si": 0.05, "O": 0.55, "Hf": 0.06, "Ga": 0.27, "Ge": 0.08}, "threshold_shift_V": -0.091, "largest_force_left_eV_per_angstrom": 0.11, "dopants": {"Ga": {"effective_coordination_number": 3.59, "oxygen_bond_angstrom": 1.843, "share_of_its_oxygens_on_Si": 0.44, "share_of_its_oxygens_on_Hf": 0.33}, "Ge": {"effective_coordination_number": 4.81, "oxygen_bond_angstrom": 1.827, "share_of_its_oxygens_on_Si": 0.22, "share_of_its_oxygens_on_Hf": 0.33}}, "Si_O_Si_bridges": 42, "oxygens_on_one_Si": 12, "O_O_bonds": 0}, "structure_from_the_learned_potentials": {"cell_angstrom": [10.5, 10.5, 29.0], "elements": "Si Si O O O Si O Si Si O O Si O O Si O O O O O O Si O O Si Si Si Si O O O Si O O O O Si O Si O O O O O Si O O O Si O O Si O Si O O Si O O O Si O Si O O O O O Si O Si O O O O Hf O Hf O Hf O O Hf O Hf Hf O O Hf O O O Hf O Hf O Hf O O O Hf O Hf O Hf Hf O Hf O O O O O O O O O O O O Hf O O O O Hf Hf O O Hf O O O Hf Hf Hf O Hf O O Hf O O O Ga Ge O O Ge Ga O O O Ga Ga Ga O O O Ga O O O O O", "tags": "011011000100011110110110101111011001110111111100100100111010000011000100212111112222122221121212211111221112212111212121221212121222212221112211111111111111111111111", "positions_angstrom": [[5.265, 9.789, 6.362], [7.686, 5.67, 9.424], [2.025, 7.472, 11.851], [4.364, 3.748, 6.767], [0.798, 5.304, 11.112], [0.785, 6.477, 12.229], [2.082, 4.79, 7.418], [4.171, 7.804, 8.376], [0.012, 1.104, 7.089], [2.242, 5.797, 16.251], [4.382, 6.175, 8.095], [0.307, 8.926, 6.098], [2.952, 1.602, 7.572], [10.028, 3.003, 11.428], [8.464, 7.633, 11.231], [4.318, 0.481, 15.008], [6.556, 6.454, 13.575], [5.263, 8.869, 7.74], [8.675, 4.974, 10.503], [9.726, 7.09, 12.178], [6.665, 4.502, 8.888], [3.439, 8.186, 11.474], [1.762, 2.926, 9.318], [0.81, 10.486, 6.201], [9.324, 2.628, 12.867], [8.231, 9.89, 6.335], [3.173, 7.114, 16.246], [6.11, 7.844, 12.88], [3.858, 4.408, 13.624], [8.539, 3.942, 13.451], [0.596, 0.721, 8.587], [6.67, 1.784, 11.999], [1.6, 3.353, 15.855], [3.448, 6.298, 5.726], [4.139, 8.991, 5.436], [0.004, 2.24, 13.906], [3.839, 0.67, 11.454], [7.031, 2.615, 10.651], [2.056, 1.378, 8.905], [3.363, 9.728, 12.008], [9.254, 8.281, 9.948], [0.988, 5.764, 13.673], [7.201, 6.814, 10.485], [5.829, 2.771, 13.008], [10.148, 4.345, 10.512], [5.506, 0.696, 11.503], [1.498, 8.148, 5.307], [10.365, 4.466, 8.894], [5.596, 10.015, 15.05], [6.758, 9.815, 5.676], [2.825, 8.132, 7.517], [5.896, 3.397, 9.818], [8.307, 6.558, 8.187], [2.994, 7.885, 5.91], [3.782, 8.138, 9.885], [3.027, 0.719, 10.02], [4.397, 3.325, 12.456], [8.932, 0.849, 6.726], [7.499, 8.478, 12.224], [9.318, 9.075, 5.408], [3.603, 5.219, 6.987], [0.397, 2.699, 6.979], [4.455, 2.186, 7.374], [5.073, 0.924, 6.537], [4.768, 3.91, 10.932], [9.145, 3.295, 16.127], [5.297, 2.321, 8.773], [10.45, 8.149, 7.516], [1.056, 3.74, 8.088], [4.746, 7.452, 12.075], [9.045, 8.014, 8.346], [8.076, 9.159, 7.768], [2.094, 5.739, 23.634], [5.51, 1.968, 19.732], [9.09, 5.738, 23.63], [9.136, 8.535, 18.428], [9.092, 7.116, 19.9], [3.835, 5.962, 19.568], [4.303, 6.841, 15.165], [7.352, 0.851, 19.548], [9.083, 2.929, 23.69], [2.088, 0.488, 23.64], [0.341, 1.78, 23.268], [0.344, 0.526, 21.684], [9.043, 3.423, 18.273], [9.096, 9.618, 22.17], [9.094, 0.49, 23.641], [0.34, 3.253, 21.881], [3.842, 7.028, 23.266], [7.321, 4.693, 18.1], [7.341, 7.525, 18.16], [5.591, 8.178, 23.693], [7.322, 6.048, 19.598], [5.587, 0.488, 23.626], [2.017, 8.627, 18.436], [7.349, 0.521, 21.683], [2.092, 4.366, 22.162], [9.062, 4.622, 20.02], [2.099, 4.627, 19.95], [3.851, 2.13, 17.657], [5.648, 3.433, 18.308], [5.485, 7.132, 19.745], [9.087, 4.364, 22.164], [7.328, 5.775, 21.684], [0.34, 5.998, 19.594], [3.792, 0.862, 19.571], [0.301, 2.158, 17.742], [5.584, 4.368, 22.166], [2.094, 2.93, 23.69], [8.842, 5.951, 15.512], [2.092, 8.18, 23.692], [0.29, 4.634, 18.122], [2.078, 9.954, 20.044], [9.137, 1.935, 19.716], [7.346, 8.499, 21.881], [2.08, 1.995, 19.544], [5.587, 5.736, 23.644], [9.117, 9.908, 20.01], [3.83, 0.519, 21.678], [5.588, 9.073, 16.369], [5.592, 9.61, 22.163], [5.584, 2.928, 23.69], [2.166, 7.158, 19.827], [3.843, 8.495, 21.873], [5.615, 9.927, 19.892], [3.836, 1.779, 23.26], [2.031, 3.534, 18.09], [3.839, 3.243, 21.865], [5.593, 4.603, 20.012], [7.341, 7.028, 23.268], [0.344, 8.499, 21.871], [0.346, 5.776, 21.679], [7.334, 3.248, 21.871], [0.345, 0.815, 19.495], [0.344, 7.032, 23.262], [2.093, 9.616, 22.164], [3.846, 5.772, 21.682], [5.665, 8.633, 18.266], [7.537, 10.066, 17.981], [3.816, 7.356, 17.813], [7.337, 1.782, 23.262], [9.097, 8.178, 23.693], [2.237, 8.492, 16.295], [1.66, 0.76, 15.791], [0.668, 9.7, 15.647], [0.225, 2.112, 15.711], [6.428, 4.353, 15.482], [0.344, 7.425, 18.119], [8.159, 4.407, 15.092], [5.336, 5.484, 14.503], [8.147, 1.474, 12.614], [9.764, 0.572, 15.807], [3.897, 4.582, 18.065], [8.158, 10.324, 16.177], [9.563, 7.44, 14.96], [3.367, 0.759, 16.464], [0.265, 8.553, 14.305], [0.398, 9.901, 18.041], [6.928, 0.429, 15.084], [2.06, 4.77, 14.726], [5.619, 9.069, 13.776], [3.635, 10.065, 18.005], [9.012, 8.65, 16.314], [3.4, 2.043, 12.258], [7.299, 2.207, 17.997]]}, "structure_after_r2SCAN": {"cell_angstrom": [10.5, 10.5, 29.0], "elements": "Si Si O O O Si O Si Si O O Si O O Si O O O O O O Si O O Si Si Si Si O O O Si O O O O Si O Si O O O O O Si O O O Si O O Si O Si O O Si O O O Si O Si O O O O O Si O Si O O O O Hf O Hf O Hf O O Hf O Hf Hf O O Hf O O O Hf O Hf O Hf O O O Hf O Hf O Hf Hf O Hf O O O O O O O O O O O O Hf O O O O Hf Hf O O Hf O O O Hf Hf Hf O Hf O O Hf O O O Ga Ge O O Ge Ga O O O Ga Ga Ga O O O Ga O O O O O", "tags": "011011000100011110110110101111011001110111111100100100111010000011000100212111112222122221121212211111221112212111212121221212121222212221112211111111111111111111111", "positions_angstrom": [[5.265, 9.789, 6.362], [7.681, 5.671, 9.416], [2.018, 7.458, 11.795], [4.364, 3.748, 6.767], [0.784, 5.271, 11.116], [0.782, 6.474, 12.192], [2.082, 4.79, 7.418], [4.171, 7.804, 8.376], [0.012, 1.104, 7.089], [2.26, 5.819, 16.153], [4.382, 6.175, 8.095], [0.307, 8.926, 6.098], [2.952, 1.602, 7.572], [10.002, 2.948, 11.322], [8.466, 7.619, 11.206], [4.3, 0.508, 14.821], [6.58, 6.448, 13.492], [5.263, 8.869, 7.74], [8.671, 4.993, 10.504], [9.715, 7.072, 12.173], [6.665, 4.502, 8.888], [3.434, 8.178, 11.453], [1.77, 2.927, 9.314], [0.81, 10.486, 6.201], [9.311, 2.59, 12.765], [8.231, 9.89, 6.335], [3.179, 7.141, 16.093], [6.118, 7.834, 12.802], [3.856, 4.389, 13.569], [8.512, 3.915, 13.312], [0.596, 0.721, 8.587], [6.669, 1.749, 11.964], [1.614, 3.366, 15.73], [3.448, 6.298, 5.726], [4.139, 8.991, 5.436], [0.018, 2.251, 13.786], [3.835, 0.646, 11.434], [7.034, 2.6, 10.631], [2.056, 1.378, 8.905], [3.356, 9.71, 12.004], [9.27, 8.27, 9.944], [0.988, 5.797, 13.646], [7.187, 6.823, 10.465], [5.827, 2.735, 12.975], [10.129, 4.334, 10.493], [5.5, 0.67, 11.468], [1.498, 8.148, 5.307], [10.365, 4.466, 8.894], [5.582, 10.054, 14.902], [6.758, 9.815, 5.676], [2.825, 8.132, 7.517], [5.903, 3.393, 9.807], [8.307, 6.558, 8.187], [2.994, 7.885, 5.91], [3.779, 8.166, 9.871], [3.022, 0.701, 10.009], [4.401, 3.294, 12.42], [8.932, 0.849, 6.726], [7.519, 8.486, 12.188], [9.318, 9.075, 5.408], [3.603, 5.219, 6.987], [0.397, 2.699, 6.979], [4.455, 2.186, 7.374], [5.073, 0.924, 6.537], [4.775, 3.905, 10.915], [9.154, 3.306, 15.979], [5.297, 2.321, 8.773], [10.45, 8.149, 7.516], [1.056, 3.74, 8.088], [4.739, 7.418, 12.029], [9.045, 8.014, 8.346], [8.076, 9.159, 7.768], [2.103, 5.796, 23.441], [5.515, 2.017, 19.528], [9.099, 5.796, 23.438], [9.133, 8.562, 18.234], [9.099, 7.156, 19.704], [3.851, 5.996, 19.377], [4.302, 6.842, 15.013], [7.36, 0.894, 19.359], [9.092, 2.986, 23.497], [2.098, 0.545, 23.447], [0.35, 1.837, 23.075], [0.354, 0.584, 21.492], [9.059, 3.452, 18.108], [9.105, 9.675, 21.978], [9.104, 0.547, 23.449], [0.349, 3.31, 21.689], [3.851, 7.086, 23.073], [7.352, 4.727, 17.918], [7.333, 7.554, 17.985], [5.6, 8.236, 23.5], [7.328, 6.084, 19.408], [5.596, 0.545, 23.434], [2.023, 8.66, 18.258], [7.358, 0.578, 21.491], [2.102, 4.423, 21.97], [9.073, 4.669, 19.84], [2.12, 4.674, 19.762], [3.856, 2.155, 17.467], [5.675, 3.472, 18.09], [5.489, 7.18, 19.58], [9.096, 4.421, 21.972], [7.337, 5.832, 21.491], [0.35, 6.036, 19.4], [3.803, 0.914, 19.381], [0.308, 2.166, 17.566], [5.594, 4.425, 21.974], [2.103, 2.988, 23.498], [8.873, 5.94, 15.331], [2.101, 8.238, 23.499], [0.304, 4.65, 17.956], [2.08, 9.994, 19.854], [9.153, 1.972, 19.544], [7.355, 8.556, 21.688], [2.086, 2.037, 19.363], [5.596, 5.794, 23.452], [9.13, 9.945, 19.816], [3.839, 0.576, 21.486], [5.566, 9.111, 16.215], [5.602, 9.667, 21.97], [5.593, 2.986, 23.498], [2.178, 7.199, 19.642], [3.852, 8.552, 21.68], [5.618, 9.979, 19.716], [3.846, 1.836, 23.067], [2.058, 3.565, 17.906], [3.848, 3.3, 21.673], [5.612, 4.647, 19.813], [7.35, 7.085, 23.075], [0.354, 8.556, 21.678], [0.355, 5.833, 21.486], [7.343, 3.306, 21.679], [0.352, 0.844, 19.3], [0.354, 7.089, 23.069], [2.102, 9.674, 21.972], [3.855, 5.829, 21.489], [5.672, 8.671, 18.105], [7.533, 10.092, 17.807], [3.83, 7.391, 17.648], [7.346, 1.839, 23.069], [9.106, 8.236, 23.501], [2.259, 8.52, 16.124], [1.658, 0.784, 15.622], [0.669, 9.726, 15.499], [0.234, 2.114, 15.578], [6.432, 4.348, 15.386], [0.35, 7.455, 17.93], [8.162, 4.404, 14.95], [5.347, 5.479, 14.4], [8.151, 1.419, 12.554], [9.756, 0.575, 15.651], [3.923, 4.611, 17.876], [8.145, 10.34, 15.999], [9.548, 7.451, 14.776], [3.364, 0.783, 16.285], [0.285, 8.562, 14.181], [0.404, 9.926, 17.837], [6.898, 0.485, 14.951], [2.095, 4.784, 14.634], [5.623, 9.084, 13.652], [3.633, 10.102, 17.829], [8.953, 8.644, 16.125], [3.397, 2.022, 12.23], [7.321, 2.234, 17.818]]}, "run_times": ["melt and quench of 2 cells with the learned potential PET-MAD, 64 runs (165 atoms): 2,608 to 5,691 s each on 4 vCPUs (AMD EPYC, Intel Xeon).", "r²SCAN relaxation, 128 runs (165 atoms): 103 to 816 s each on 16 vCPUs (AMD EPYC, Intel Xeon).", "HSE06 single point, 4 runs (165 atoms): 396 to 759 s each on 16 vCPUs (AMD EPYC)."]}